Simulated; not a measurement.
{"formula": "Ca2Zn7", "space_group": "R-3m", "property": "relaxed structure and formation energy", "method": {"name": "r²SCAN", "program": "dft", "known_error": "On alloys and other crystals with few anions or none in our tests, it missed measured formation enthalpies by 0.05 eV per atom and volumes by 1.5% on average. Its competing phases and elements may have used any of our builds. Put on one zero, their energies agreed within 0.13 meV per atom in nine of ten, but about one magnetic run in fifty ended in another state."}, "notes": ["A learned potential took the relaxation's first steps, and DFT finished it. No distortion of lower symmetry was looked for, except any that an order of spins or orbitals brings, so the crystal may be unstable against one.", "The hull is built from a list of measured and predicted phases of these elements, in the same method. Most of those were relaxed by a learned potential and then loosely by DFT, which in a few left the potential's cell as it was.", "The states at the Fermi level are averaged over about 0.1 eV.", "A label such as Ca1 counts that element's sites, in the structure's order.", "The formation energy is relative to fcc Ca and hcp Zn.", "Our list of phases has no other structure of this formula, so none was compared."], "structure": {"cell": {"a": 5.4, "c": 38.175}, "sites": [["Ca", "6c", 0, 0, 0.3491], ["Ca", "6c", 0, 0, 0.4468], ["Zn", "3a", 0, 0, 0], ["Zn", "6c", 0, 0, 0.112], ["Zn", "6c", 0, 0, 0.2208], ["Zn", "9d", 0.5, 0, 0.5], ["Zn", "18h", 0.1653, 0.8347, 0.724]], "relaxed_in": "r²SCAN", "before_relaxation": {"source": "a calculated one from the Alexandria database", "space_group": "R-3m", "cell": {"a": 5.436, "c": 39.254}, "sites": [["Ca", "6c", 0, 0, 0.3494], ["Ca", "6c", 0, 0, 0.4473], ["Zn", "3a", 0, 0, 0], ["Zn", "6c", 0, 0, 0.112], ["Zn", "6c", 0, 0, 0.2207], ["Zn", "9d", 0.5, 0, 0.5], ["Zn", "18h", 0.165, 0.835, 0.7237]]}}, "values": {"formation_energy_eV_per_atom": -0.275, "energy_above_hull_meV_per_atom": 6, "cohesive_energy_eV_per_atom": 1.88, "band_gap_eV": 0.0, "states_at_fermi_level_per_eV_per_atom": 0.31, "unenhanced_sommerfeld_coefficient_mJ_per_K2_per_mol_of_atoms": 0.72, "density_g_per_cm3": 5.56, "volume_Å3_per_atom": 17.85, "magnetic_order": "none", "dimensions_of_bonding": 3, "is_polar": false, "nearest_neighbours_Å": {"Zn–Zn": 2.59, "Ca–Zn": 3.12}, "neighbours": {"Ca1": "12 Zn (6 at 3.13, 3 at 3.18 and 3 at 3.19 Å) and 4 Ca (3 at 3.34 and 1 at 3.73 Å)", "Ca2": "18 Zn (6 at 3.12, 6 at 3.38 and 6 at 3.45 Å) and 1 Ca at 3.73 Å", "Zn1": "6 Zn at 2.69 Å and 6 Ca at 3.18 Å [icosahedron]", "Zn2 and Zn3": "9 Zn (6 at 2.59 to 2.62 and 3 at 3.12 Å) and 3 Ca at 3.12 Å", "Zn4": "8 Zn (2 at 2.59, 2 at 2.60 and 4 at 2.70 Å) and 4 Ca at 3.38 Å [icosahedron]", "Zn5": "7 Zn at 2.61 to 2.72 Å and 5 Ca (2 at 3.13, 1 at 3.19 and 2 at 3.45 Å) [icosahedron]"}, "lowest_mixture_of_other_formulas": [{"formula": "CaZn5", "space_group": "P6/mmm", "share_of_atoms": 0.667, "formation_energy_eV_per_atom": -0.263, "structure_is_from": "the Materials Project"}, {"formula": "CaZn2", "space_group": "Imma", "share_of_atoms": 0.333, "formation_energy_eV_per_atom": -0.318, "structure_is_from": "the Materials Project"}], "energy_above_that_mixture_meV_per_atom": 6}, "notes_on_the_results": {"notes": ["The relaxed crystal is itself among the listed phases, one from Alexandria.", "No lower state came from starting with parallel or opposed spins."]}, "run_times": {"relaxation_and_ground_state": ["The learned potential PET-MAD, first guess at the structure, which DFT may not use (18 atoms): 20 s on 4 vCPUs (AMD EPYC).", "r²SCAN single point, 3 runs (18 atoms): from 9 s (121 k-points, light settings) to 14 s (128 k-points, light settings) on 4 vCPUs (AMD EPYC), summing to 36 s.", "r²SCAN single point, 9 runs: from 7 s (18 atoms, 121 k-points, spin-polarised, light settings) to 13 s (36 atoms, 64 k-points, spin-polarised, light settings) on 16 vCPUs, summing to 89 s.", "r²SCAN relaxation, 2 runs (18 atoms): 5 s (121 k-points, 4 steps) and 15 s (392 k-points, 5 steps) on 16 vCPUs (AMD EPYC).", "r²SCAN single point with band energies (18 atoms, 169 k-points, bands at 94 k-points): 19 s on 16 vCPUs (Intel Xeon).", "Together these used 38 vCPU-minutes."]}}